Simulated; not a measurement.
{"formula": "C8H12Br4", "space_group": "P2_1/c", "property": "phonon spectrum", "method": {"name": "harmonic phonons by finite displacements in r²SCAN+rVV10", "program": "The DFT code for the forces and phonopy 4.13 for the interpolation, with our own scripts for the force constants and sums", "known_error": "In our tests of r²SCAN on insulators without moments, the highest optical frequency at Γ, without any longitudinal shift, was typically 1.3% from the measured one (91 crystals) and the entropy at 298 K 1.2% (62), with nine in ten within about 6 and 4%, but one soft polar mode was 30% too low."}, "notes": ["The force constants are from frozen waves at 8 distinct wavevectors, on a superlattice that is at least 14 Å across.", "The LO–TO splitting is from Born charges and ε∞ found by perturbation theory with r²SCAN.", "The sums over the modes are given whether or not the crystal survives to each temperature, and leave out anharmonicity and thermal expansion.", "The low modes, which move whole molecules or free atoms against one another, weren't tested against measurement.", "An instability between the calculated wavevectors could be missed, as could a weak one to a uniform strain.", "The Debye temperature is that of a Debye spectrum with the same mean frequency, and can lie far from the usual one, which rests on the sound waves.", "The dispersion's lines are in the reciprocal axes of the conventional cell, and run from Γ up to the wave that doubles the primitive cell. A point with * is interpolated, which is least sure for the lowest branches, and can make a real mode imaginary. At ζ = 0 the longitudinal modes have their shift for that direction. Only the lowest and the highest modes are listed, and … stands for the rest.", "Wavevectors q are in the reciprocal axes of the conventional cell.", "The remaining notes are on the crystal's structure and ground state.", "In a crystal of molecules, the gap in r²SCAN+rVV10 was typically 35 to 45% narrower than by G₀W₀ in our tests."], "caution": "Some of these results are doubtful; see the notes after them.", "values": {"has_imaginary_modes": null, "highest_frequency_cm-1": 3154, "optical_frequencies_at_gamma_cm-1": [34, 35, 38, 40, 43, 43, 46, 50, 55, 67, 67, 73, 78, 81, 86, 86, 95, 102, 107, 114, 116, 128, 134, 147, 148, 155, 159, 186, 189, 234, 238, 274, 276, 290, 292, 316, 319, 373, 376, 466, 468, 541, 544, 609, 610, 612, 618, 630, 631, 651, 654, 686, 687, 812, 815, 832, 833, 841, 841, 888, 888, 908, 909, 914, 918, 993, 994, 994, 995, 1071, 1072, 1078, 1080, 1096, 1096, 1108, 1109, 1127, 1128, 1131, 1132, 1156, 1156, 1173, 1173, 1223, 1223, 1225, 1230, 1230, 1235, 1241, 1243, 1245, 1246, 1262, 1267, 1270, 1273, 1274, 1276, 1336, 1339, 1349, 1352, 1374, 1374, 1376, 1377, 1447, 1448, 1449, 1451, 1460, 1461, 1461, 1461, 3043, 3043, 3047, 3048, 3055, 3055, 3057, 3058, 3071, 3072, 3072, 3072, 3081, 3082, 3082, 3083, 3136, 3136, 3136, 3137, 3154, 3154, 3154, 3154], "frequencies_at_zone_boundary_cm-1": {"q = (0, 1/2, 0)": [23, 23, 30, 30, 32, 32, 40, 40, 44, 44, 49, 49, 64, 64, 76, 76, 84, 84, 91, 91, 103, 103, 117, 117, 132, 132, 147, 147, 157, 157, 187, 187, 237, 237, 275, 275, 291, 291, 318, 318, 375, 375, 467, 467, 542, 542, 610, 610, 615, 615, 630, 630, 654, 654, 686, 686, 813, 813, 833, 833, 841, 841, 888, 888, 908, 908, 916, 916, 994, 994, 995, 995, 1072, 1072, 1079, 1079, 1096, 1096, 1108, 1108, 1128, 1128, 1132, 1132, 1156, 1156, 1173, 1173, 1222, 1222, 1227, 1227, 1235, 1235, 1240, 1240, 1247, 1247, 1265, 1265, 1271, 1271, 1275, 1275, 1337, 1337, 1350, 1350, 1375, 1375, 1376, 1376, 1447, 1447, 1450, 1450, 1460, 1460, 1461, 1461, 3043, 3043, 3048, 3048, 3055, 3055, 3057, 3057, 3072, 3072, 3072, 3072, 3082, 3082, 3082, 3082, 3136, 3136, 3137, 3137, 3154, 3154, 3154, 3154], "q = (1/2, 0, 0)": [25, 30, 32, 36, 37, 39, 44, 47, 49, 52, 56, 59, 65, 69, 73, 74, 81, 82, 83, 89, 101, 106, 111, 116, 127, 129, 152, 152, 153, 153, 185, 190, 234, 238, 273, 274, 288, 292, 318, 320, 374, 376, 466, 468, 541, 543, 611, 614, 614, 617, 630, 631, 651, 652, 685, 688, 812, 813, 832, 833, 840, 840, 886, 887, 908, 909, 915, 917, 993, 995, 996, 996, 1071, 1071, 1079, 1081, 1096, 1096, 1106, 1108, 1124, 1128, 1132, 1134, 1156, 1156, 1174, 1175, 1219, 1221, 1222, 1223, 1228, 1234, 1245, 1246, 1247, 1251, 1264, 1265, 1273, 1273, 1274, 1275, 1335, 1339, 1349, 1351, 1374, 1375, 1376, 1376, 1448, 1448, 1450, 1451, 1460, 1462, 1462, 1464, 3043, 3043, 3048, 3048, 3055, 3055, 3057, 3058, 3071, 3072, 3072, 3072, 3081, 3082, 3082, 3083, 3136, 3136, 3136, 3137, 3154, 3154, 3154, 3154], "q = (1/2, 0, 1/2)": [26, 26, 32, 32, 35, 35, 41, 41, 47, 47, 53, 53, 63, 63, 72, 72, 81, 81, 94, 94, 104, 104, 115, 115, 132, 132, 148, 148, 155, 155, 188, 188, 236, 236, 275, 275, 290, 290, 318, 318, 375, 375, 467, 467, 541, 541, 610, 610, 613, 613, 632, 632, 654, 654, 687, 687, 814, 814, 833, 833, 840, 840, 887, 887, 908, 908, 918, 918, 994, 994, 995, 995, 1071, 1071, 1079, 1079, 1096, 1096, 1108, 1108, 1128, 1128, 1132, 1132, 1156, 1156, 1173, 1173, 1225, 1225, 1227, 1227, 1232, 1232, 1242, 1242, 1245, 1245, 1266, 1266, 1272, 1272, 1275, 1275, 1336, 1336, 1351, 1351, 1375, 1375, 1376, 1376, 1448, 1448, 1450, 1450, 1461, 1461, 1463, 1463, 3043, 3043, 3047, 3047, 3055, 3055, 3057, 3057, 3071, 3071, 3072, 3072, 3081, 3081, 3083, 3083, 3136, 3136, 3136, 3136, 3154, 3154, 3154, 3154], "q = (0, 0, 1/2)": [27, 27, 31, 31, 39, 39, 50, 50, 56, 56, 58, 58, 64, 64, 71, 71, 81, 81, 90, 90, 103, 103, 115, 115, 129, 129, 151, 151, 153, 153, 187, 187, 236, 236, 274, 274, 290, 290, 319, 319, 375, 375, 467, 467, 542, 542, 611, 611, 617, 617, 632, 632, 652, 652, 686, 686, 812, 812, 834, 834, 841, 841, 888, 888, 909, 909, 916, 916, 993, 993, 996, 996, 1071, 1071, 1080, 1080, 1096, 1096, 1108, 1108, 1126, 1126, 1133, 1133, 1155, 1155, 1175, 1175, 1219, 1219, 1222, 1222, 1233, 1233, 1242, 1242, 1249, 1249, 1265, 1265, 1273, 1273, 1275, 1275, 1337, 1337, 1351, 1351, 1375, 1375, 1376, 1376, 1448, 1448, 1450, 1450, 1460, 1460, 1462, 1462, 3043, 3043, 3048, 3048, 3055, 3055, 3057, 3057, 3071, 3071, 3072, 3072, 3082, 3082, 3082, 3082, 3136, 3136, 3136, 3136, 3154, 3154, 3154, 3154], "q = (1/2, 1/2, 1/2)": [27, 27, 33, 33, 37, 37, 41, 41, 41, 41, 52, 52, 62, 62, 75, 75, 81, 81, 93, 93, 104, 104, 116, 116, 131, 131, 148, 148, 155, 155, 187, 187, 236, 236, 275, 275, 290, 290, 319, 319, 375, 375, 467, 467, 541, 541, 611, 611, 612, 612, 632, 632, 653, 653, 687, 687, 814, 814, 833, 833, 840, 840, 887, 887, 908, 908, 917, 917, 994, 994, 994, 994, 1071, 1071, 1080, 1080, 1096, 1096, 1108, 1108, 1128, 1128, 1131, 1131, 1156, 1156, 1173, 1173, 1225, 1225, 1228, 1228, 1232, 1232, 1242, 1242, 1245, 1245, 1267, 1267, 1272, 1272, 1275, 1275, 1336, 1336, 1351, 1351, 1375, 1375, 1376, 1376, 1448, 1448, 1450, 1450, 1462, 1462, 1462, 1462, 3043, 3043, 3048, 3048, 3055, 3055, 3058, 3058, 3071, 3071, 3072, 3072, 3082, 3082, 3083, 3083, 3136, 3136, 3136, 3136, 3154, 3154, 3154, 3154], "q = (0, 1/2, 1/2)": [28, 28, 31, 31, 41, 41, 44, 44, 57, 57, 61, 61, 61, 61, 74, 74, 78, 78, 92, 92, 103, 103, 116, 116, 129, 129, 151, 151, 152, 152, 187, 187, 236, 236, 274, 274, 290, 290, 319, 319, 375, 375, 467, 467, 542, 542, 612, 612, 615, 615, 631, 631, 653, 653, 686, 686, 812, 812, 834, 834, 841, 841, 888, 888, 909, 909, 916, 916, 994, 994, 996, 996, 1071, 1071, 1080, 1080, 1096, 1096, 1108, 1108, 1126, 1126, 1133, 1133, 1155, 1155, 1175, 1175, 1219, 1219, 1222, 1222, 1232, 1232, 1245, 1245, 1246, 1246, 1266, 1266, 1274, 1274, 1274, 1274, 1337, 1337, 1351, 1351, 1375, 1375, 1376, 1376, 1448, 1448, 1450, 1450, 1460, 1460, 1462, 1462, 3043, 3043, 3048, 3048, 3055, 3055, 3057, 3057, 3072, 3072, 3072, 3072, 3082, 3082, 3082, 3082, 3136, 3136, 3136, 3136, 3154, 3154, 3154, 3154], "q = (1/2, 1/2, 0)": [30, 30, 34, 34, 39, 39, 44, 44, 52, 52, 59, 59, 67, 67, 71, 71, 78, 78, 88, 88, 104, 104, 113, 113, 129, 129, 150, 150, 154, 154, 187, 187, 236, 236, 274, 274, 290, 290, 319, 319, 375, 375, 467, 467, 542, 542, 612, 612, 616, 616, 631, 631, 651, 651, 687, 687, 812, 812, 833, 833, 840, 840, 886, 886, 909, 909, 916, 916, 994, 994, 996, 996, 1071, 1071, 1080, 1080, 1096, 1096, 1107, 1107, 1126, 1126, 1133, 1133, 1156, 1156, 1174, 1174, 1219, 1219, 1223, 1223, 1232, 1232, 1245, 1245, 1249, 1249, 1265, 1265, 1273, 1273, 1274, 1274, 1337, 1337, 1350, 1350, 1375, 1375, 1375, 1375, 1448, 1448, 1451, 1451, 1461, 1461, 1463, 1463, 3043, 3043, 3048, 3048, 3055, 3055, 3057, 3057, 3072, 3072, 3072, 3072, 3082, 3082, 3082, 3082, 3136, 3136, 3136, 3136, 3154, 3154, 3154, 3154]}, "dispersion_cm-1": {"(ζ, 0, 0)": {"ζ = 0": [0, 0, 0, 34, 35, 38, 40, 43, 43, 46, 50, 55, 67, 67, 73, 78, 81, "…", 3137, 3153, 3154, 3154, 3154], "ζ = 1/4*": [21, 22, 30, 31, 36, 38, 40, 45, 48, 50, 51, 56, 66, 68, 71, "…", 3136, 3137, 3154, 3154, 3154, 3154], "ζ = 1/2": [25, 30, 32, 36, 37, 39, 44, 47, 49, 52, 56, 59, 65, 69, 73, "…", 3137, 3153, 3154, 3154, 3154]}, "(0, ζ, 0)": {"ζ = 0": [0, 0, 0, 34, 35, 38, 40, 43, 43, 46, 51, 55, 67, 67, 74, 78, 81, "…", 3137, 3153, 3154, 3154, 3154], "ζ = 1/4*": [12, 17, 19, 32, 32, 37, 40, 40, 43, 46, 50, 54, 64, 66, 74, "…", 3137, 3153, 3154, 3154, 3154], "ζ = 1/2": [23, 23, 30, 30, 32, 32, 40, 40, 44, 44, 49, 49, 64, 64, 76, 76, 84, 84, 91, 91, 103, 103, 117, 117, 132, 132, 147, 147, 157, 157, "…", 3082, 3082, 3136, 3136, 3137, 3137, 3153, 3153, 3154, 3154]}, "(0, 0, ζ)": {"ζ = 0": [0, 0, 0, 34, 35, 38, 40, 43, 43, 46, 50, 55, 67, 67, 73, 79, 81, "…", 3137, 3153, 3154, 3154, 3154], "ζ = 1/4*": [15, 18, 31, 33, 38, 39, 40, 48, 48, 51, 55, 56, 65, 68, 73, "…", 3136, 3136, 3137, 3154, 3154, 3154, 3154], "ζ = 1/2": [27, 27, 31, 31, 39, 39, 50, 50, 56, 56, 58, 58, 64, 64, 71, 71, 81, 81, 90, 90, 103, 103, 115, 115, 129, 129, 151, 151, 153, 153, "…", 3082, 3082, 3136, 3136, 3137, 3137, 3154, 3154, 3154, 3154]}}, "density_of_states": {"bin_width_cm-1": 200, "percent_of_modes": [22, 7, 3, 7, 11, 11, 17, 6, 0, 0, 0, 0, 0, 0, 0, 17]}, "mean_frequency_cm-1": 1133, "mean_frequency_by_element_cm-1": {"C": 804, "H": 1696, "Br": 101}, "debye_temperature_of_the_mean_frequency_K": 2173, "widest_gap_cm-1": 1579, "branch_groups": [{"branches": 24, "range_cm-1": [0, 118], "kinetic_energy_percent": {"Br": 80, "C": 17}}, {"branches": 2, "range_cm-1": [127, 134], "kinetic_energy_percent": {"Br": 56, "C": 31, "H": 13}}, {"branches": 4, "range_cm-1": [147, 159], "kinetic_energy_percent": {"C": 43, "Br": 35, "H": 22}}, {"branches": 2, "range_cm-1": [185, 190], "kinetic_energy_percent": {"C": 66, "H": 28}}, {"branches": 2, "range_cm-1": [234, 239], "kinetic_energy_percent": {"C": 56, "Br": 23, "H": 21}}, {"branches": 2, "range_cm-1": [273, 276], "kinetic_energy_percent": {"C": 63, "Br": 24, "H": 13}}, {"branches": 2, "range_cm-1": [288, 292], "kinetic_energy_percent": {"C": 67, "H": 22, "Br": 11}}, {"branches": 2, "range_cm-1": [316, 320], "kinetic_energy_percent": {"C": 62, "H": 27, "Br": 11}}, {"branches": 2, "range_cm-1": [373, 376], "kinetic_energy_percent": {"C": 70, "H": 28}}, {"branches": 2, "range_cm-1": [466, 468], "kinetic_energy_percent": {"C": 68, "H": 26}}, {"branches": 2, "range_cm-1": [541, 544], "kinetic_energy_percent": {"C": 67, "H": 30}}, {"branches": 4, "range_cm-1": [609, 618], "kinetic_energy_percent": {"C": 81, "H": 11}}, {"branches": 2, "range_cm-1": [630, 632], "kinetic_energy_percent": {"C": 79, "H": 17}}, {"branches": 2, "range_cm-1": [651, 657], "kinetic_energy_percent": {"C": 75, "H": 21}}, {"branches": 2, "range_cm-1": [685, 688], "kinetic_energy_percent": {"C": 69, "H": 29}}, {"branches": 2, "range_cm-1": [812, 815], "kinetic_energy_percent": {"C": 61, "H": 39}}, {"branches": 4, "range_cm-1": [832, 841], "kinetic_energy_percent": {"C": 52, "H": 48}}, {"branches": 2, "range_cm-1": [886, 888], "kinetic_energy_percent": {"C": 52, "H": 48}}, {"branches": 4, "range_cm-1": [908, 918], "kinetic_energy_percent": {"H": 57, "C": 43}}, {"branches": 4, "range_cm-1": [993, 996], "kinetic_energy_percent": {"C": 62, "H": 38}}, {"branches": 4, "range_cm-1": [1071, 1081], "kinetic_energy_percent": {"H": 65, "C": 34}}, {"branches": 2, "range_cm-1": [1096, 1097], "kinetic_energy_percent": {"C": 64, "H": 36}}, {"branches": 2, "range_cm-1": [1106, 1109], "kinetic_energy_percent": {"H": 70, "C": 30}}, {"branches": 4, "range_cm-1": [1124, 1134], "kinetic_energy_percent": {"H": 78, "C": 21}}, {"branches": 2, "range_cm-1": [1155, 1156], "kinetic_energy_percent": {"C": 57, "H": 42}}, {"branches": 2, "range_cm-1": [1173, 1175], "kinetic_energy_percent": {"H": 58, "C": 42}}, {"branches": 10, "range_cm-1": [1219, 1251], "kinetic_energy_percent": {"H": 76, "C": 24}}, {"branches": 6, "range_cm-1": [1262, 1276], "kinetic_energy_percent": {"H": 74, "C": 25}}, {"branches": 2, "range_cm-1": [1335, 1339], "kinetic_energy_percent": {"H": 81, "C": 19}}, {"branches": 2, "range_cm-1": [1349, 1352], "kinetic_energy_percent": {"H": 69, "C": 31}}, {"branches": 4, "range_cm-1": [1374, 1377], "kinetic_energy_percent": {"H": 64, "C": 36}}, {"branches": 4, "range_cm-1": [1447, 1451], "kinetic_energy_percent": {"H": 90, "C": 10}}, {"branches": 4, "range_cm-1": [1459, 1464], "kinetic_energy_percent": {"H": 90}}, {"branches": 4, "range_cm-1": [3043, 3048], "kinetic_energy_percent": {"H": 92}}, {"branches": 4, "range_cm-1": [3055, 3058], "kinetic_energy_percent": {"H": 92}}, {"branches": 4, "range_cm-1": [3071, 3073], "kinetic_energy_percent": {"H": 95}}, {"branches": 4, "range_cm-1": [3081, 3083], "kinetic_energy_percent": {"H": 95}}, {"branches": 4, "range_cm-1": [3136, 3137], "kinetic_energy_percent": {"H": 90}}, {"branches": 4, "range_cm-1": [3153, 3154], "kinetic_energy_percent": {"H": 90, "C": 10}}], "zero_point_energy_meV_per_atom": 210.6, "vibrational_free_energy_meV_per_atom": {"50 K": 210, "100 K": 208, "200 K": 199, "298 K": 187, "600 K": 131, "1000 K": 20}, "vibrational_entropy_J_per_K_mol_atoms": {"50 K": 2.8, "100 K": 5.8, "200 K": 10.1, "298 K": 13.5, "600 K": 22.2, "1000 K": 31.1}, "isochoric_heat_capacity_J_per_K_mol_atoms": {"50 K": 3.5, "100 K": 5.3, "200 K": 7.4, "298 K": 9.6, "600 K": 15.4, "1000 K": 19.3}, "isochoric_specific_heat_at_298_K_J_per_g_K": 0.54, "mean_on_site_force_constant_N_per_m": {"C": 721, "H": 228, "Br": 112}, "rms_displacement_along_one_axis_at_298_K_Å": null, "rms_displacement_along_one_axis_at_0_K_Å": null, "rms_displacement_by_axis_at_298_K_Å": null}, "structure": {"cell": {"a": 7.294, "b": 9.596, "c": 9.121, "beta": 118.08}, "sites": [["C", "4e", 0.0133, 0.0689, 0.409], ["C", "4e", 0.0565, 0.0326, 0.2683], ["C", "4e", 0.1708, 0.0037, 0.5779], ["C", "4e", 0.2982, 0.1058, 0.7122], ["H", "4e", 0.0052, 0.182, 0.418], ["H", "4e", 0.0532, 0.5785, 0.7431], ["H", "4e", 0.2045, 0.075, 0.2868], ["H", "4e", 0.2046, 0.1822, 0.7354], ["H", "4e", 0.2731, 0.5729, 0.0648], ["H", "4e", 0.4072, 0.0561, 0.8278], ["Br", "4e", 0.1542, 0.6163, 0.4419], ["Br", "4e", 0.4729, 0.2185, 0.6447]], "relaxed_in": "r²SCAN+rVV10", "starting_structure": "a measured one from the Crystallography Open Database"}, "ground_state": {"method": "r²SCAN+rVV10", "program": "dft", "energy_above_hull_meV_per_atom": 98, "magnetic_order": "none"}, "notes_on_the_results": {"notes": ["The optical frequencies at Γ are without the shift of the longitudinal modes, which takes none above the highest.", "The zone's boundary is listed only where a wave doubles the cell. The softest mode there has 78% of its kinetic energy on Br and 20% on C.", "A mode at Γ or on the zone's boundary is too soft, beside the calculation's noise, to be sure of its frequency or that it's real, so the displacements are unsettled and may be far off, and the sums at 50 to 200 K are less sure than the rest."]}, "run_times": {"this_property": ["r²SCAN+rVV10 single point, 329 runs: from 8 s (48 atoms, 32 k-points) to 64 s (96 atoms, 16 k-points) on 16 vCPUs, summing to 1.8 h.", "r²SCAN DFPT permittivity and Born charges with their ground state (48 atoms, 20 k-points, further k-points of its own for the field's response): 19 s on 16 vCPUs (AMD EPYC).", "phonopy, phonon spectrum and thermal properties from given force constants (48 atoms): 19 s on 4 vCPUs (AMD EPYC).", "phonopy, phonon density of states from given force constants (48 atoms): 6 s on 4 vCPUs (AMD EPYC).", "phonopy, phonon dispersion from given force constants (48 atoms): 3 s on 4 vCPUs (AMD EPYC).", "Together these used 29 vCPU-hours."]}}